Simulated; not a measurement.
{"formula": "Pa2AgAl3", "space_group": "P6_3/mmc", "property": "orbital make-up of the electronic states", "method": {"name": "r²SCAN, with Löwdin's projections of the states", "program": "our DFT code", "known_error": "In our tests on 61 crystals, our DFT code and VASP agreed within 0.05 eV on a centre and 1 point on a share nine times in ten, but another choice of orbitals often changes a share by 10 to 60% of itself, and typically moves a centre by 0.1 eV, or by 0.3 for an early metal's d and 0.7 for a metal's p."}, "notes": ["Our DFT code projects the states on free atoms' orbitals, made orthogonal by Löwdin's method, and our own script averages over energy, so counts and shares are approximate.", "A shell's centre is the mean energy of the middle 80% of its filled states, over all its element's atoms, and its marks are the means around their 10% and 90% points. Its count includes its share of the bonds, so a formally empty shell has one too.", "Energies are from the Fermi level, and states are counted down to −12 eV, or −17 for Pa 6d and Al 3p. A shell may have gaps between its marks, so its centre is a mean and needn't be a level. Weight in a distant band can pull a mark far out, and the centre too.", "In reality the 5f states of Pa are much changed by spin–orbit coupling and by correlation, which are left out, so their figures are only a rough guide.", "Densities of states are of both spins, and are converged to about 5%, except beside narrow peaks and in dips. Those at the Fermi level are averaged over about 0.1 eV, so beside a steep edge they take in its tail.", "The rest of the states lies in shells that aren't named, such as most elements' outer s, or in no orbital, as between the atoms. Most metals' empty p shells aren't projected on, so their neighbours' counts and shares take in part of that weight.", "The d shell of Pa is wide enough to take in part of the neighbours' states, so its weight in the filled states and at the Fermi level can be too high.", "The remaining notes are on the crystal's structure and ground state.", "Few compounds of Pa have been made, so a missing competing phase is likelier than usual.", "A partly filled 5f shell has several states in r²SCAN, and a calculation can end in one that is up to 0.1 eV per atom above the lowest, with another gap and another ranking of the magnetic orders. In our tests, r²SCAN's volumes for metals with moments on uranium, plutonium or americium ran from 6% too small to 15% too large.", "The ground state's moments on protactinium are the spins alone, without the orbital moments that spin–orbit coupling brings. The real moments on protactinium, and their order, may be quite different, and in many such metals they vanish.", "DFT can miss strong correlation in the 5f bands of protactinium, so the real states at the Fermi level may be quite different."], "caution": "The crystal's structure or ground state is in some doubt; see the notes after the results.", "structure": {"cell": {"a": 5.693, "c": 8.501}, "sites": [["Pa", "4f", "1/3", "2/3", 0.0913], ["Ag", "2a", 0, 0, 0], ["Al", "6h", 0.8269, 0.6538, 0.25]], "relaxed_in": "r²SCAN", "starting_structure": "a calculated one from the Open Quantum Materials Database"}, "values": {"filled_shells": {"Pa 6d": {"electrons_per_atom": 3.3, "centre_eV": -2.49, "lower_mark_eV": -6.1, "upper_mark_eV": -0.6}, "Pa 5f": {"electrons_per_atom": 1.7, "centre_eV": -0.85, "lower_mark_eV": -2.9, "upper_mark_eV": -0.1}, "Ag 4d": {"electrons_per_atom": 9.6, "centre_eV": -5.73, "lower_mark_eV": -6.5, "upper_mark_eV": -4.7}, "Al 3p": {"electrons_per_atom": 2.0, "centre_eV": -3.05, "lower_mark_eV": -6.8, "upper_mark_eV": -0.8}}, "states_at_the_fermi_level_per_eV_per_atom": 0.8, "mean_states_per_eV_per_atom_in_ranges_from_the_fermi_level": {"−1.5 to 0 eV": 0.71, "−0.3 to 0 eV": 0.86, "0 to 0.3 eV": 1.12, "0 to 1.5 eV": 1.84}, "shares_at_the_fermi_level_percent": {"Pa 5f": 58, "Pa 6d": 22, "Al 3p": 10, "Ag 4d": 2, "the rest": 7}, "states_at_the_fermi_level_per_eV_per_atom_of_its_element": {"Pa 6d": 0.54, "Pa 5f": 1.4, "Ag 4d": 0.09, "Al 3p": 0.17}}, "ground_state": {"method": "r²SCAN", "program": "our DFT code", "energy_above_hull_meV_per_atom": 0, "magnetic_order": "antiferromagnetic"}, "notes_on_the_results": {"notes": ["Within 1.5 eV of the Fermi level the density of states, per eV and atom and averaged over about 0.1 eV, is highest (2.41) at +1.40 eV. Within 1.5 eV of the Fermi level it is lowest (0.43) at −0.85 eV.", "The remaining notes are on the crystal's structure and ground state.", "DFT often gives a metal weak moments that the real one lacks, so this one's may not be real."]}, "run_times": {"this_property": ["Our DFT code, r²SCAN single point with density of states (24 atoms, 96 k-points, 672-point k-mesh for the density of states, spin-polarised): 5.6 min on 16 vCPUs (AMD EPYC)."]}}